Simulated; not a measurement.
{"defect": "a vacancy of O", "passivant": "F", "place": "0.3 Å into the amorphous HfO₂ from interface 1, amorphous HfO₂ under amorphous SiO₂", "stack": "amorphous HfO₂ on amorphous SiO₂ (model 2)", "series": ["the passivants of one O vacancy (at O211, a vacancy of O) in a stack of amorphous HfO₂ on amorphous SiO₂ (model 2), by the passivant"], "model": "The clean cell has 225 atoms and is 11.0 × 11.0 Å in the plane. It repeats 12 Å of amorphous HfO₂ and 13 Å of amorphous SiO₂, with no vacuum. The periodic stack has 12 Å of amorphous HfO₂ and 13 Å of amorphous SiO₂, with two abrupt interfaces and no hydrogen. Both glasses were melted and quenched together, with walls to keep their cations from mixing, on the learned potential NEP89, and then annealed on the learned potential PET-MAD, while a restraint kept the layers from polarising along the normal. This one was chosen from 12 that r²SCAN relaxed, by their energies, gaps, built-in fields and odd coordinations. r²SCAN aged it by keeping whichever of 630 local disturbances lowered it, and relaxed its atoms and its period at a fixed area. It is one model of many possible local structures.", "method": "Plane-wave PAW DFT in our DFT code, with waves that fade out about a cutoff of 510 eV and end at 561, the one k-point (¼, ¼, ¼) and 0.01 eV of Gaussian smearing. The meta-GGA r²SCAN and the screened hybrid HSE06 each relaxed all the atoms, at a fixed lattice. The learned potential PET-MAD, which knows no charge, relaxed 42 starts of the bare defect and 48 with the passivant, and proposed their forms. Rough neutral single points, and then the relaxed states' orbitals, suggested which charges could be stable with the Fermi level between about -0.9 and 6.6 eV on HSE06's scale below. No charge past ±4 was tried, nor past ±2 in a cell that differs from the clean one only by an O atom or an added H. r²SCAN relaxed the likeliest forms, and any that were built by rule, with the charge +2, +1, 0 or −1 when bare and +1 or 0 with the passivant. In each charge that the bare defect or the passivated one held, it also relaxed any new form among the lowest two that another learned potential found from those forms and 32 or more distortions. For the bare and the passivated defect that search had two rounds, whose starts and forms are counted together, repeats included. The second had more and other distortions, and handed up to twice as many forms to r²SCAN. HSE06 relaxed the lowest of them, and further starts. Each charge's lowest state was then solved again with a free spin and a search for lower electronic states. A charge counts only if it stays at the defect, and its periodic images are removed by this study's own solution of Komsa and Pasquarello's model for layered dielectrics. The single points are only of the charges that HSE06 holds. So small a cell can't show a shallow level. A layer's band edges are calculated apart, in the same functional on a k-mesh, and lined up by the potential at its inner atoms. They are the bulk material's, and lack a thin layer's confinement, though a monolayer's are those of the lone sheet. A crystal's have r²SCAN's shift from spin–orbit coupling, which nothing else has, and a glass's lie in the tails of its bands. No energy has vibrations or temperature.", "known_errors": "Against 10 measured activation energies of H₂'s reaction with dangling bonds and of the H's loss, with zero-point terms, HSE06 was 0.35 eV off on average (16% of their size). That missed our marks, but beat predicting no change between like cases. The others' mean misses were: HISS 0.36 eV (17%), r²SCAN 0.39 eV (18%). At the Si and Ge of a channel, its barriers counted from H₂ in the gas were on average 0.33 eV too low (21%), and its energies to free an H atom 0.48 eV too high (18%). Some of the measured barriers count from H₂ dissolved in the oxide, which could move that first error by 0.1 eV (6%) either way. Those are all in Si, SiGe, SiC or SiO₂, and no other material's, passivant's or step's energy was checked. r²SCAN's anharmonic X–H stretches were on average 2.6% from 12 measured ones, some of them on free surfaces. That failed our check, as it did no better between like cases than predicting no change. Against 10 measured levels of dangling bonds at Si and SiC under SiO₂, HSE06 was 0.58 eV off on average (28% of the gap). That failed our check, as it did no better between like cases than predicting no change. On Si its +1/0 levels were on average 0.31 eV too low (28%), and its 0/−1 levels 0.13 eV too high (12%). On SiC those of a C adatom over a second-layer C, which may not be the measured centre, were 2.01 eV too high (62%). Against 46 measured levels of main-group defects in bulk crystals, placed in the middle of such stacks' channels, HSE06 gave a value for 43, and was 0.13 eV off on average (7% of the gap). That missed our marks, but beat predicting no change between like cases. Against 24 measured levels of transition metals placed likewise, HSE06 was 0.18 eV off on average (13% of the gap). That passed our check. Against 9 measured levels in insulators, which are less surely assigned, HSE06 gave a value for 7, and was 0.54 eV off on average (8% of the insulator's calculated gap), mostly too low. That missed our marks, but beat predicting no change between like cases. Against 36 measured valence offsets at insulators, HSE06 was 0.73 eV off on average (36% of their size), mostly too low. That missed our marks, but beat predicting no change between like cases. HSE06's isotropic hyperfine couplings were a median of 22% from 9 measured ones. That missed our marks, but beat predicting no change between like cases. This stack's HSE06 barrier for holes from amorphous HfO₂ into amorphous SiO₂, as a mean over its interfaces, is 0.30 eV (30%) under the median of 2 laboratories' measurements. A 4×4 k-mesh moved r²SCAN's formation energies of seven defects by up to 0.03 eV (about 1%) in a stack on Si that is 12 Å wide, and a Si vacancy's by 0.18 eV (about 5%) in one of 11 Å. The search for forms had one round unless the method says two, and it can miss a lower one, above all in a glass. After one round, a harder search put some charge over 0.1 eV lower in r²SCAN in 18 of 70 random defects, by 0.55 eV on average (19% of those formation energies) and up to 1.3. After two, a third round did so in 8 of 50 others, by 0.47 eV on average (23% of those formation energies) and up to 1.0. A state with fewer than two unpaired electrons had our DFT code's light search for lower electronic states, and its standard one lowered none of 180 such states. In 139 defects, VASP's r²SCAN levels on the same structures differed by 0.02 eV on average (0.8% of the first layer's HSE06 gap). In 73 cases drawn at random, a wider search from another seed found a passivated form over 0.1 eV lower in r²SCAN for 21, by up to 3.44 eV (74% of its binding energy). In 69 cases, VASP's r²SCAN binding energy on the same structures differed by 0.03 eV on average (0.5%).", "notes": ["The lone interstitial: In HSE06's charge 0 it brings the new bond Si127–F226. In HSE06's charge −1 it brings the new bond Si127–F226.", "Bare: No vacancy was annealed. An ionic glass can close up around an ionised one, so charge +2 may reach lower forms, which would raise its levels. In two bulk cells of amorphous IGZO, anneals gained 0.5 to 0.9 eV, though much of that may have been the glass's own ageing.", "With the passivant: None of the other charges that were tried gave HSE06 a deep level in that range. This cell can't show a shallow level."], "conventions": "Edges, levels and orbitals count from each functional's own valence edge of amorphous HfO₂, where that layer comes nearest to the bare defect, though a lone interstitial inside that layer counts from the edge at its own place. A built-in field makes that edge vary with depth, which moves any energy that changes the charge. A binding energy is what it takes to remove the passivant, and a reaction energy is negative where passivation gives energy off. An energy at an edge or at mid-gap has the Fermi level there in amorphous HfO₂, and each defect in its lowest held charge. Atoms keep their numbers in the clean stack, added ones follow those, and z runs across the layers. Each near atom is at its periodic image nearest the defect, so a bond may cross the cell's edge. An IAO charge is an atom's charge in our DFT code's intrinsic atomic orbitals.", "band_edges_eV": {"HSE06": {"amorphous HfO₂": {"valence": 0.0, "conduction": 5.55}, "amorphous SiO₂": {"valence": -0.91, "conduction": 6.56}}, "HISS": {"amorphous HfO₂": {"valence": 0.0, "conduction": 6.36}, "amorphous SiO₂": {"valence": -1.03, "conduction": 7.52}}, "TASK": {"amorphous HfO₂": {"valence": 0.0, "conduction": 5.32}, "amorphous SiO₂": {"valence": -0.97, "conduction": 7.53}}, "r²SCAN": {"amorphous HfO₂": {"valence": 0.0, "conduction": 4.44}, "amorphous SiO₂": {"valence": -0.83, "conduction": 5.53}}}, "binding_energy_eV": {"against a free F atom": {"with both in charge +1": {"HSE06": 6.75, "HISS": 6.97, "r²SCAN": 6.97}, "at the valence edge": {"HSE06": 2.37, "HISS": 2.04, "r²SCAN": 3.52}, "at mid-gap": {"HSE06": 5.15, "HISS": 5.22, "r²SCAN": 5.74}, "at the conduction edge": {"HSE06": 3.82, "HISS": 3.88, "r²SCAN": 4.44}}, "against interstitial F, as found at one place 5.5 Å into the amorphous SiO₂": {"at the valence edge, where HSE06 gives that the charge 0": {"HSE06": 1.77, "r²SCAN": 2.48}, "at mid-gap, where HSE06 gives that the charge −1": {"HSE06": 3.02, "r²SCAN": 3.1}, "at the conduction edge, where HSE06 gives that the charge −1": {"HSE06": -1.08, "r²SCAN": -0.43}}}, "reaction_energy_at_mid-gap_eV": {"exchanging atoms with F₂ molecules": {"HSE06": -4.37, "HISS": -4.57, "r²SCAN": -4.89}, "from HF, giving off 1/2 H₂": {"HSE06": -1.47, "HISS": -1.53, "r²SCAN": -2.07}}, "effect on the gap of amorphous HfO₂": {"bare, it has a deep level in the gap; with the passivant, it has the charge +1 across the gap, as a fixed charge or an ionised donor": ["HSE06", "HISS", "r²SCAN"]}, "lowest_held_charges_as_the_Fermi_level_rises_through_that_gap": {"bare": {"HSE06": ["+2", "0"], "HISS": ["+2", "0"], "TASK": ["+2", "0"], "r²SCAN": ["+2", "0"]}, "passivated": {"HSE06": ["+1"], "HISS": ["+1"], "r²SCAN": ["+1"]}}, "charge_transition_levels_eV": {"bare": {"+2/+1, which are never the lowest together in HSE06": {"HSE06": 4.38, "HISS": 4.92, "TASK": 4.33, "r²SCAN": 3.45}, "+2/0": {"HSE06": 3.5, "HISS": 4.1, "TASK": 3.33, "r²SCAN": 2.68}, "+1/0, which are never the lowest together in HSE06": {"HSE06": 2.62, "HISS": 3.27, "TASK": 2.32, "r²SCAN": 1.92}}, "passivated": "No deep level was found."}, "agreement_of_the_functionals": {"spread_of_the_binding_energy_at_mid-gap": "0.59 eV, or 11% of HSE06's binding energy", "all_give_the_reaction_with_the_elements_one_sign": true, "all_give_one_effect_on_the_gap": true}, "bare_at_mid-gap_in_HSE06": [{"charge": "+2", "net_spin_moment_mu_B": 0, "atoms": [{"atom": "Si146", "bonds_angstrom": {"O212": 1.577, "O91": 1.594, "O71": 1.621, "O78": 1.692}, "bond_angles_degrees": [96.3, 103.4, 106.4, 110.0, 114.8, 122.2], "iao_charge": 1.82, "iao_charge_in_the_clean_stack": 1.77}, {"atom": "Hf7", "bonds_angstrom": {"O168": 2.009, "O104": 2.025, "O200": 2.083, "O164": 2.106, "O107": 2.183, "O52": 2.52}, "iao_charge": 1.67, "iao_charge_in_the_clean_stack": 1.67}, {"atom": "Hf30", "bonds_angstrom": {"O215": 1.973, "O118": 2.014, "O82": 2.085, "O169": 2.086, "O161": 2.232, "O78": 2.326}, "iao_charge": 1.61, "iao_charge_in_the_clean_stack": 1.63}, {"atom": "Hf5", "bonds_angstrom": {"O221": 1.987, "O188": 2.054, "O104": 2.062, "O117": 2.078, "O215": 2.086, "O86": 2.475}, "iao_charge": 1.54, "iao_charge_in_the_clean_stack": 1.54}, {"atom": "O156", "bonds_angstrom": {"Hf18": 2.011, "Hf20": 2.096, "Hf31": 2.26}, "bond_angles_degrees": [92.1, 106.4, 153.3], "iao_charge": -0.78, "iao_charge_in_the_clean_stack": -0.79}, {"atom": "O71", "bonds_angstrom": {"Si146": 1.621, "Si148": 1.638}, "bond_angles_degrees": [154.0], "iao_charge": -0.9, "iao_charge_in_the_clean_stack": -0.91}, {"atom": "Si155", "bonds_angstrom": {"O199": 1.563, "O79": 1.646, "O161": 1.657, "O78": 1.664}, "bond_angles_degrees": [95.1, 96.9, 110.5, 113.3, 115.6, 121.4], "iao_charge": 1.72, "iao_charge_in_the_clean_stack": 1.79}], "distances_across_the_defect_angstrom": {"Si146–Hf30": 3.93, "Hf7–Hf30": 4.81, "Si146–Hf7": 4.92}, "new_bonds_angstrom": {"O71–Si146": 1.62, "Si155–O161": 1.66}, "broken_bonds_angstrom": {"Hf5–O156": 2.9, "O71–Si155": 2.55}, "largest_move_of_a_host_atom_angstrom": {"within 5 Å": 1.35, "beyond": 0.38}, "localised_orbitals": [{"eV": 5.11, "spin": "both", "filling": 0.0, "share_on_the_near_atoms": 0.56, "largest_shares": {"Hf30": 0.27, "Hf2": 0.06, "O215": 0.05, "Hf1": 0.04}}], "included_correction_for_periodic_images_eV": 0.18}], "passivated_in_HSE06": [{"charge": "+1", "net_spin_moment_mu_B": 0, "atoms": [{"atom": "F226", "bonds_angstrom": {"Si146": 1.638, "Hf7": 2.598, "Hf30": 2.729}, "bond_angles_degrees": [95.0, 130.6, 132.1], "iao_charge": -0.51}], "new_bonds_angstrom": {"Hf7–F226": 2.6, "Hf30–F226": 2.73, "Si146–F226": 1.64}, "largest_move_of_a_host_atom_angstrom": {"within 5 Å": 0.25, "beyond": 0.09}, "included_correction_for_periodic_images_eV": 0.07, "near_atoms_angstrom": {"F226": [0.0, 0.0, 0.0], "Si146": [-1.05, -0.43, 1.18], "O78": [-1.26, -1.98, 0.67], "O91": [-0.19, -0.25, 2.5], "Hf7": [0.8, 2.35, -0.77], "O168": [-1.16, 2.06, -1.22], "O212": [-2.46, 0.23, 1.06], "O169": [-1.04, -0.9, -2.33], "O52": [1.39, 1.63, 1.68], "Hf30": [-0.03, -2.42, -1.25], "Si144": [1.38, 0.23, 2.51], "O87": [2.23, -0.85, 1.7], "O164": [2.55, 1.21, -0.8], "O200": [0.83, 1.3, -2.57], "O82": [1.5, -2.93, 0.16], "O118": [1.64, -1.77, -2.28], "Hf31": [-1.15, 0.94, -3.11]}}], "higher_forms_with_the_passivant": {"charge +1": {"HSE06": [{"eV_higher": 0.09, "net_spin_moment_mu_B": 0, "new_bonds_angstrom": {"Hf7–F226": 2.55, "Hf30–F226": 2.07, "O71–Si146": 1.62, "Si155–O161": 1.65}, "broken_bonds_angstrom": {"Hf5–O156": 3.05, "O71–Si155": 2.64}}], "r²SCAN": [{"eV_higher": 0.12, "net_spin_moment_mu_B": 0, "new_bonds_angstrom": {"Hf7–F226": 2.54, "Hf30–F226": 2.08, "O71–Si146": 1.62, "Si155–O161": 1.65}, "broken_bonds_angstrom": {"Hf5–O156": 3.02, "O71–Si155": 2.65}}, {"eV_higher": 0.29, "net_spin_moment_mu_B": 0, "new_bonds_angstrom": {"Hf30–F226": 2.19, "Si146–O168": 1.7, "Si146–F226": 1.9}, "broken_bonds_angstrom": {"Hf5–O156": 2.99, "Hf10–O168": 3.1, "Hf31–O168": 3.31}}]}}, "charges_tried_and_not_held_with_the_passivant": {"HSE06": {"0": "an electron lay in the stack's own empty states, wholly or in part"}, "r²SCAN": {"0": "an electron lay in the stack's own empty states, wholly or in part"}}, "run_times": ["r²SCAN relaxation in our DFT code (225 atoms): 92 s on 16 vCPUs (AMD EPYC).", "search of the defect's forms with the learned potential PET-MAD, 6 runs (224 to 226 atoms): 196 to 619 s each on 16 vCPUs (AMD EPYC).", "r²SCAN single point with a search for lower states in our DFT code (225 atoms): 206 s on 16 vCPUs (AMD EPYC).", "r²SCAN rough single points on the proposed forms in our DFT code, 11 runs (224 to 226 atoms): 47 to 260 s each on 16 vCPUs (AMD EPYC 9755, Intel Xeon 6975P-C).", "r²SCAN relaxation in our DFT code, 58 runs (224 to 226 atoms): 12 to 52 s each on one H100.", "relaxations with a learned potential, and not DFT, 13 runs (224 to 226 atoms): 5 to 24 s each on one shared H100.", "r²SCAN single point with a search for lower states in our DFT code, 8 runs (224 to 226 atoms): 15 to 37 s each on one H100.", "HSE06 relaxation in our DFT code (225 atoms): 489 s on 16 vCPUs (AMD EPYC).", "HSE06 single point with a search for lower states in our DFT code (225 atoms): 54 s on one H200.", "HSE06 relaxation in our DFT code, 12 runs (224 to 226 atoms): 19 to 77 s each on one H100.", "HSE06 single point with a search for lower states in our DFT code, 6 runs (224 to 226 atoms): 49 to 62 s each on one H100.", "HISS single point with a search for lower states in our DFT code, 4 runs (224 to 225 atoms): 64 to 72 s each on one H100.", "HISS single point with a search for lower states in our DFT code (225 atoms): 68 s on one H200.", "TASK single point with a search for lower states in our DFT code, 3 runs (224 atoms): 15 to 24 s each on one H100.", "TASK single point with a search for lower states in our DFT code (225 atoms): 221 s on 16 vCPUs (AMD EPYC)."]}